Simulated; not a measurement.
{"formula": "YZn11Al", "space_group": "C2/m", "property": "optical response and colour of a metal", "method": {"name": "r²SCAN", "program": "dft", "known_error": "In our tests on 21 metals, its reflectance near 633 nm missed the measured one by 4 percentage points in the median, but by 19 to 28 in copper, TiN and AuAl₂, and in an earlier test by 38 in VN."}, "notes": ["The spectrum is that of independent particles, without local fields or spin–orbit coupling. The free electrons' damping isn't calculated, but taken as 0.1 eV. The transitions between bands are smeared by 0.1 eV, and their lifetimes, which would smooth peaks and dips, are left out.", "A reflectance is a flat surface's at normal incidence, and the colour is that of its mirror reflection in daylight. They and ε are means over polarisations. The film is free-standing and has that mean ε, and the sunlight is AM1.5G. The sphere is far smaller than the wavelength, and a value for a range is a mean over photon energy.", "The lowest plasmon is taken as the first energy at which ε₁ rises through zero with an ε₂ under 2, or under 5 if that zero is sharp. The strongest peak of energy loss can lie far higher. Over 8 eV ε₁ often grazes zero, so the plasmon can be many eV wide, and another zero could have counted. Its energy hasn't been tested against measurement."], "structure": {"cell": {"a": 5.217, "b": 12.337, "c": 6.69, "beta": 112.66}, "sites": [["Y", "2a", 0, 0, 0], ["Zn", "2d", 0, 0.5, 0.5], ["Zn", "4e", 0.25, 0.25, 0], ["Zn", "8j", 0.1058, 0.3899, 0.2169], ["Zn", "8j", 0.178, 0.178, 0.3537], ["Al", "2c", 0, 0, 0.5]], "relaxed_in": "r²SCAN", "starting_structure": "a calculated one from the Alexandria database"}, "values": {"unscreened_plasma_energy_of_free_electrons_eV": 5.7, "least_unscreened_plasma_energy_over_polarisations_eV": 5.12, "polarisation_of_plasmon_and_onset": "in the direction in which the crystal conducts best", "lowest_plasmon_eV": 12.62, "interband_onset_eV": null, "reflectance_percent": {"450 nm": 73, "550 nm": 70, "633 nm": 67, "650 nm": 67}, "permittivity_at_633_nm": {"ε1": -3.5, "ε2": 46}, "interband_ε2": {"0.5 eV": 46, "0.75 eV": 37, "1 eV": 41, "1.25 eV": 37, "1.5 eV": 41, "2 eV": 45, "3 eV": 18, "5 eV": 4.4}, "plasmonic_quality_−ε1/ε2_at_633_nm": 0.08, "colour_CIELAB": {"L*": 87, "a*": -1, "b*": -2, "C*": 2}, "sunlight_absorbed_by_an_opaque_piece_percent": 32, "daylight_through_a_10_nm_film_percent": 9, "width_of_hyperbolic_range_eV": 0.0, "absorption_of_a_small_sphere_in_water_um2_per_um3": {"400 to 700 nm": 7.3, "700 to 1350 nm": 3.2}, "mean_interband_ε2_from_800_to_2500_nm": 39}, "ground_state": {"method": "r²SCAN", "program": "dft", "energy_above_hull_meV_per_atom": 9, "magnetic_order": "none"}, "notes_on_the_results": {"notes": ["The free electrons' plasma energy is 5.70 eV (6.7 along a, 5.2 along b and 5.1 perpendicular to the ab plane). The plasmon is given for light polarised in the direction in which the crystal conducts best. That polarisation's ε₁ first rises through zero at 1.39 eV, but with an ε₂ of 35 that is too damped to count as a plasmon. The lowest zero that is sharp, or has little loss, is the plasmon at 12.62 eV.", "Up to 8 eV, the mean ε₂ of the transitions between bands has a local peak of 45 at 1.8 eV. For light polarised in the direction in which the crystal conducts best, the ε₂ of the transitions between bands is already over 1 at 0.3 eV, the lowest energy that is looked at, so no onset is given. A clear window, in which it stays under 1 just above the plasmon, is looked for only where the plasmon lies under 5 eV.", "The absorption of a small sphere of it in water has no strong, clear peak between 0.5 and 5 eV, but rises to 62 μm² per μm³ by 5 eV. The sphere's plasmon needs ε₁ near −3.5 and a small ε₂.", "From 0.84 eV to 1.39 eV, ε₁ is negative for one polarisation and positive for another, and that is the widest of several such stretches. But to count as hyperbolic it has to be larger in size than ε₂ in both, and no such range is 0.05 eV wide. Within that stretch it comes nearest at 1.00 eV, where ε is −20 + 43i at 3° from a and 9.9 + 43i nearly perpendicular to the ab plane."]}, "run_times": {"this_property": ["r²SCAN single point with independent-particle optics (13 atoms, 375 k-points, 141 bands, k·p interpolation between the k-points): 73 s on 16 vCPUs (AMD EPYC)."]}}